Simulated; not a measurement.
{"formula": "SnCl2·2H2O", "space_group": "P2_1/c", "property": "spin–orbit splittings at the band edges", "method": {"name": "r²SCAN with spin–orbit coupling", "program": "dft", "known_error": "In our tests on 11 semiconductors with no atom heavier than tellurium, r²SCAN's split-off energies were typically 5% under the measured ones (in Carrier and Wei, arXiv:cond-mat/0403409), while its gaps are usually too narrow, and its spin splittings have had only one test against measurement (Sakano et al., arXiv:1205.3005)."}, "notes": ["The bands, and so the gap, were made self-consistent with spin–orbit coupling, with no atom moved.", "The crystal has an inversion, which with time reversal keeps every level twofold, so no band's spins are split.", "Coordinates of k are in the reciprocal axes of the conventional cell.", "The remaining notes are on the crystal's structure and ground state.", "In a crystal of molecules, the gap in r²SCAN+rVV10 was typically 35 to 45% narrower than by G₀W₀ in our tests."], "values": {"r²SCAN_gap_without_the_coupling_eV": 4.22, "r²SCAN_gap_with_the_coupling_eV": 4.19, "valence_top_at": "near k = (0.08, 0.3, −0.17)", "conduction_bottom_at": "near k = (0.5, 0.17, 0)", "valence_spin_splitting_meV": 0, "valence_spin_splitting_coefficient_α_eV_Å": 0, "conduction_spin_splitting_meV": 0, "conduction_spin_splitting_coefficient_α_eV_Å": 0}, "structure": {"cell": {"a": 8.937, "b": 7.109, "c": 8.811, "beta": 113.43}, "sites": [["Sn", "4e", 0.1231, 0.2481, 0.473], ["O", "4e", 0.395, 0.1678, 0.0891], ["O", "4e", 0.4326, 0.7025, 0.5944], ["H", "4e", 0.3432, 0.7111, 0.038], ["H", "4e", 0.4013, 0.0279, 0.0983], ["H", "4e", 0.4528, 0.1984, 0.0157], ["H", "4e", 0.4905, 0.7476, 0.2067], ["Cl", "4e", 0.1962, 0.5007, 0.2061], ["Cl", "4e", 0.2244, 0.008, 0.324]], "relaxed_in": "r²SCAN+rVV10", "starting_structure": "a calculated one from the Materials Project"}, "ground_state": {"method": "r²SCAN+rVV10", "program": "dft", "energy_above_hull_meV_per_atom": 0, "magnetic_order": "none"}, "notes_on_the_results": {"notes": ["Without the coupling, neither edge is a threefold level that lies clear of the other bands, so no split-off energy is given."]}, "run_times": {"this_property": ["r²SCAN single point (36 atoms, 24 k-points): 17 s on 4 vCPUs (AMD EPYC).", "r²SCAN single point (36 atoms, 72 k-points): 12 s on 16 vCPUs (AMD EPYC).", "r²SCAN single point with band energies, 4 runs (36 atoms, 24 k-points): from 7 s (bands at 30 k-points) to 13 s (bands at 44 k-points) on 16 vCPUs (AMD EPYC), summing to 40 s.", "r²SCAN+SOC single point with band energies (36 atoms, 24 k-points, with a search for the band edges over many further k-points): 13 s on 16 vCPUs (AMD EPYC).", "Together these used 18 vCPU-minutes."]}}